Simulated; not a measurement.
{"formula": "TiGeO4", "space_group": "I-4m2", "property": "surface energy and band edges", "of": {"face": "(1 0 0)", "termination": "TiGeO4, with TiGeO4 at 1.85 Å beneath it as cut"}, "method": {"name": "r²SCAN on a slab, with HSE06 for the band edges that are marked so", "program": "dft", "known_error": "In our tests on ten faces, ionisation energies were on average 0.4 eV off in HSE06 and 0.8 in r²SCAN, and up to 1.1 and 1.7 too low (MgO), and seven faces' affinities 0.3 and 0.4 eV off on average, and up to 0.9 and 1.2; the surface energy is untested."}, "notes": ["The band edges are the crystal's own, and leave out the face's states in the gap.", "The cut breaks 5.6 Ge–O (1.89 Å) and 5.6 Ti–O (1.92 Å) bonds per nm², for the two new faces together.", "The slab is bare and stoichiometric. A learned potential (PET-OMat) chose its cut and starting positions, from which r²SCAN relaxed it, with its middle held. A reconstruction may have been missed.", "The remaining notes are on the crystal's structure and ground state.", "The gap in r²SCAN is typically 20 to 30% too narrow, by our tests."], "caution": "Some of these results are doubtful; see the notes after them.", "values": {"surface_energy_J_per_m2": 0.96, "ionisation_energy_eV": 7.44, "electron_affinity_eV": 4.61, "ionisation_energy_hse06_eV": 8.2, "electron_affinity_hse06_eV": 4.17, "gap_at_face_eV": 2.65, "filled_surface_states_above_valence_top_eV": 0.18, "tensile_surface_stress_averaged_over_directions_N_per_m": -0.7, "outer_atoms_move_out_from_slab_middle_A": {"Ge": -0.1, "O": {"least": -0.29, "greatest": 0.27}, "Ti": -0.18}}, "structure": {"cell": {"a": 3.702, "c": 9.611}, "sites": [["Ti", "2a", 0, 0, 0], ["Ge", "2c", 0, 0.5, 0.25], ["O", "4e", 0, 0, 0.2089], ["O", "4f", 0, 0.5, 0.0539]], "relaxed_in": "r²SCAN", "starting_structure": "a calculated one from the Alexandria database", "slab": {"atoms": 54, "thickness_A": 16.7, "surface_cell": {"a": 3.7, "b": 9.61, "gamma": 90.0}}}, "ground_state": {"method": "r²SCAN", "program": "dft", "energy_above_hull_meV_per_atom": 57, "magnetic_order": "none"}, "notes_on_the_results": {"notes": ["The surface energy isn't converged with thickness: a thinner slab gives 0.85 J/m².", "The surface stress isn't converged with thickness: a thinner slab gives -1.6 N/m."]}, "run_times": {"this_property": ["The learned potential PET-OMat, first guess at the structure, which DFT may not use (6 atoms): 6 s on 4 vCPUs (AMD EPYC).", "The learned potential PET-OMat, screening and relaxations of candidate slabs, 3 runs (at most 128 atoms): from 48 s (1 face) to 5.4 min (12 faces) on 16 vCPUs (AMD EPYC), summing to 7.2 min.", "r²SCAN relaxation in a fixed cell, 6 runs (cell with vacuum): from 19 s (30 atoms, 15 k-points, 7 steps) to 47 s (54 atoms, 10 k-points, 7 steps) on 16 vCPUs (Intel Xeon), summing to 3.0 min.", "r²SCAN single point, 8 runs: from 10 s (6 atoms, 252 k-points) to 58 s (36 atoms, 18 k-points, cell with vacuum) on 4 vCPUs (Intel Xeon), summing to 4.2 min.", "r²SCAN single point, 5 runs (cell with vacuum): from 23 s (54 atoms, 18 k-points) to 35 s (42 atoms, 36 k-points) on 16 vCPUs, summing to 2.4 min.", "r²SCAN single point with band energies, 3 runs (cell with vacuum): from 44 s (54 atoms, 18 k-points, bands at 21 k-points) to 67 s (42 atoms, 36 k-points, bands at 43 k-points) on 16 vCPUs (Intel Xeon), summing to 2.7 min.", "r²SCAN single point with band energies (6 atoms, 147 k-points, bands at 1 k-point): 5 s on 4 vCPUs (Intel Xeon).", "HSE06 single point with band energies (6 atoms, 147 k-points, bands at 3 k-points): 13 s on 16 vCPUs (Intel Xeon).", "HSE06 single point, 3 runs (cell with vacuum): from 30 s (30 atoms, 9 k-points) to 1.8 min (36 atoms, 8 k-points) on 16 vCPUs, summing to 3.5 min.", "Together these used 5.3 vCPU-hours.", "These runs were for 3 cuts of its faces together."]}}